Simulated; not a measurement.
{"series": "A free film of tetragonal (P4₂/nmc) Hf0.5Zr0.5O2 with (101) faces, 5 layers of cations thick, at its crystal's own lattice, bare", "what_changes": "the cell, in which a larger one allows more reconstructions", "about": "These values are gathered from the members' own records, and the series may have further members that aren't given here. A pair of members is compared in the methods that have both. The methods disagree on it if two put it in opposite orders, each by more than any stated margin, and it's otherwise too close to tell if one is within that margin. Signs are counted likewise. A percentage is null where the mean size is within the margin. Agreement between methods doesn't show that they're right.", "quantities": [{"quantity": "the mean surface energy of its two faces, in J/m²", "methods_and_checks": ["Single points, in VASP unless another code is named, on r²SCAN+rVV10 structures that the learned potential PET-MAD searched, at 0 K with static nuclei. One-shot HSE06 is HSE06's energy and levels on r²SCAN+rVV10's orbitals, without self-consistency. r²SCAN+rVV10's bare surface energies, as means over Wulff shapes, against 17 measured on oxides, nearly all by calorimetry on powders: 28% off on average (our mark is 25%), and 7 are too large in size; the changes between them are 79% off (mark 50%), and 37 of 49 go the right way. This missed our marks. The measurements disagree too: monoclinic ZrO2 has 3.45 J/m² by its heat of solution (Radha et al., 2009), and 1.93 by that of adsorbing water (Drazin and Castro, 2015). r²SCAN+rVV10's shifts of the outer atoms, against 18 from diffraction on TiO2, Al2O3, MgO and ZnO: 64% off on average (our mark is 40%), and 12 are too large in size; 16 of 18 have the right sign. This missed our marks. A search with twice the effort, from another seed, found a lower form, by over 0.02 J/m², in 0 of 40 bare films that keep their phase. The largest gain was 0.00 J/m², or 0% of their mean surface energy. The records give the forms so found, but a film with no such start may have missed as much."], "members": [{"member": "1×1", "note": "A film that we count as having left this phase is 0.03 J/m² lower in r²SCAN+rVV10.", "r²SCAN+rVV10": 1.507, "r²SCAN": 1.276, "PBEsol": 1.217, "LDA": 1.444, "one-shot HSE06": 1.18}, {"member": "1×2", "note": "A film that we count as having left this phase is 0.02 J/m² lower in r²SCAN+rVV10.", "r²SCAN+rVV10": 1.487, "r²SCAN": 1.248, "PBEsol": 1.19, "LDA": 1.426, "one-shot HSE06": 1.142}, {"member": "2×1", "note": "It isn't the lowest form, as in the face's smallest cell a film that we count as having left this phase lies 0.03 J/m² lower in r²SCAN+rVV10.", "r²SCAN+rVV10": 1.507, "r²SCAN": 1.275, "PBEsol": 1.216, "LDA": 1.442, "one-shot HSE06": 1.179}], "agreement": {"margin": 0.02, "all methods": {"on_each_member's_sign": {"agree": 3, "disagree": 0}, "on_each_pair's_order": {"agree": 0, "disagree": 0, "too_close_to_tell": 3}}, "r²SCAN against r²SCAN+rVV10": {"on_each_member's_sign": {"agree": 3, "disagree": 0}, "on_each_pair's_order": {"agree": 0, "disagree": 0, "too_close_to_tell": 3}, "mean_difference": -0.234, "mean_absolute_difference_as_percent_of_the_mean_size": 15.6, "mean_absolute_difference_in_changes_between_members_as_percent_of_their_mean_size": null}, "PBEsol against r²SCAN+rVV10": {"on_each_member's_sign": {"agree": 3, "disagree": 0}, "on_each_pair's_order": {"agree": 0, "disagree": 0, "too_close_to_tell": 3}, "mean_difference": -0.293, "mean_absolute_difference_as_percent_of_the_mean_size": 19.5, "mean_absolute_difference_in_changes_between_members_as_percent_of_their_mean_size": null}, "LDA against r²SCAN+rVV10": {"on_each_member's_sign": {"agree": 3, "disagree": 0}, "on_each_pair's_order": {"agree": 0, "disagree": 0, "too_close_to_tell": 3}, "mean_difference": -0.063, "mean_absolute_difference_as_percent_of_the_mean_size": 4.2, "mean_absolute_difference_in_changes_between_members_as_percent_of_their_mean_size": null}, "one-shot HSE06 against r²SCAN+rVV10": {"on_each_member's_sign": {"agree": 3, "disagree": 0}, "on_each_pair's_order": {"agree": 0, "disagree": 0, "too_close_to_tell": 3}, "mean_difference": -0.333, "mean_absolute_difference_as_percent_of_the_mean_size": 22.2, "mean_absolute_difference_in_changes_between_members_as_percent_of_their_mean_size": null}}}, {"quantity": "the film's energy over the compound's usual crystal, in meV per cation", "methods_and_checks": ["Single points, in VASP unless another code is named, on r²SCAN+rVV10 structures that the learned potential PET-MAD searched, at 0 K with static nuclei. One-shot HSE06 is HSE06's energy and levels on r²SCAN+rVV10's orbitals, without self-consistency. r²SCAN+rVV10's bare surface energies, as means over Wulff shapes, against 17 measured on oxides, nearly all by calorimetry on powders: 28% off on average (our mark is 25%), and 7 are too large in size; the changes between them are 79% off (mark 50%), and 37 of 49 go the right way. This missed our marks. The measurements disagree too: monoclinic ZrO2 has 3.45 J/m² by its heat of solution (Radha et al., 2009), and 1.93 by that of adsorbing water (Drazin and Castro, 2015). r²SCAN+rVV10's shifts of the outer atoms, against 18 from diffraction on TiO2, Al2O3, MgO and ZnO: 64% off on average (our mark is 40%), and 12 are too large in size; 16 of 18 have the right sign. This missed our marks. A search with twice the effort, from another seed, found a lower form, by over 0.02 J/m², in 0 of 40 bare films that keep their phase. The largest gain was 0.00 J/m², or 0% of their mean surface energy. The records give the forms so found, but a film with no such start may have missed as much."], "members": [{"member": "1×1", "note": "A film that we count as having left this phase is 0.03 J/m² lower in r²SCAN+rVV10.", "r²SCAN+rVV10": 519.0, "r²SCAN": 473.2, "PBEsol": 449.1, "LDA": 491.0, "one-shot HSE06": 457.9}, {"member": "1×2", "note": "A film that we count as having left this phase is 0.02 J/m² lower in r²SCAN+rVV10.", "r²SCAN+rVV10": 513.2, "r²SCAN": 465.3, "PBEsol": 441.6, "LDA": 485.8, "one-shot HSE06": 447.2}, {"member": "2×1", "note": "It isn't the lowest form, as in the face's smallest cell a film that we count as having left this phase lies 0.03 J/m² lower in r²SCAN+rVV10.", "r²SCAN+rVV10": 518.8, "r²SCAN": 473.0, "PBEsol": 448.8, "LDA": 490.6, "one-shot HSE06": 457.6}], "agreement": {"margin": 3.0, "all methods": {"on_each_member's_sign": {"agree": 3, "disagree": 0}, "on_each_pair's_order": {"agree": 2, "disagree": 0, "too_close_to_tell": 1}}, "r²SCAN against r²SCAN+rVV10": {"on_each_member's_sign": {"agree": 3, "disagree": 0}, "on_each_pair's_order": {"agree": 2, "disagree": 0, "too_close_to_tell": 1}, "mean_difference": -46.5, "mean_absolute_difference_as_percent_of_the_mean_size": 9.0, "mean_absolute_difference_in_changes_between_members_as_percent_of_their_mean_size": 36.2}, "PBEsol against r²SCAN+rVV10": {"on_each_member's_sign": {"agree": 3, "disagree": 0}, "on_each_pair's_order": {"agree": 2, "disagree": 0, "too_close_to_tell": 1}, "mean_difference": -70.5, "mean_absolute_difference_as_percent_of_the_mean_size": 13.6, "mean_absolute_difference_in_changes_between_members_as_percent_of_their_mean_size": 29.3}, "LDA against r²SCAN+rVV10": {"on_each_member's_sign": {"agree": 3, "disagree": 0}, "on_each_pair's_order": {"agree": 2, "disagree": 0, "too_close_to_tell": 1}, "mean_difference": -27.9, "mean_absolute_difference_as_percent_of_the_mean_size": 5.4, "mean_absolute_difference_in_changes_between_members_as_percent_of_their_mean_size": 13.8}, "one-shot HSE06 against r²SCAN+rVV10": {"on_each_member's_sign": {"agree": 3, "disagree": 0}, "on_each_pair's_order": {"agree": 2, "disagree": 0, "too_close_to_tell": 1}, "mean_difference": -62.8, "mean_absolute_difference_as_percent_of_the_mean_size": 12.1, "mean_absolute_difference_in_changes_between_members_as_percent_of_their_mean_size": 84.5}}}, {"quantity": "the film's gap, in eV", "methods_and_checks": ["Single points, in VASP unless another code is named, on r²SCAN+rVV10 structures that the learned potential PET-MAD searched, at 0 K with static nuclei. One-shot HSE06 is HSE06's energy and levels on r²SCAN+rVV10's orbitals, without self-consistency. The crystals' ionisation energies in HSE06, one-shot or self-consistent, against 9 from photoemission on oxides and GaN: 7% off on average (our mark is 10%), and 3 are too large in size; the changes between them are 71% off (mark 50%), and 24 of 27 go the right way. This missed our marks. A search with twice the effort, from another seed, found a lower form, by over 0.02 J/m², in 0 of 40 bare films that keep their phase. The largest gain was 0.00 J/m², or 0% of their mean surface energy. The records give the forms so found, but a film with no such start may have missed as much. One-shot gaps are wider than self-consistent ones by 10% in TiO2, 32% in CeO2, and within 5% of them in our other compounds that had both."], "members": [{"member": "1×1", "note": "A film that we count as having left this phase is 0.03 J/m² lower in r²SCAN+rVV10.", "r²SCAN+rVV10": 4.38, "one-shot HSE06": 5.63}, {"member": "1×2", "note": "A film that we count as having left this phase is 0.02 J/m² lower in r²SCAN+rVV10.", "r²SCAN+rVV10": 4.58, "one-shot HSE06": 5.82}, {"member": "2×1", "note": "It isn't the lowest form, as in the face's smallest cell a film that we count as having left this phase lies 0.03 J/m² lower in r²SCAN+rVV10.", "r²SCAN+rVV10": 4.38, "one-shot HSE06": 5.63}], "agreement": {"margin": 0.05, "one-shot HSE06 against r²SCAN+rVV10": {"on_each_member's_sign": {"agree": 3, "disagree": 0}, "on_each_pair's_order": {"agree": 2, "disagree": 0, "too_close_to_tell": 1}, "mean_difference": 1.25, "mean_absolute_difference_as_percent_of_the_mean_size": 28.0, "mean_absolute_difference_in_changes_between_members_as_percent_of_their_mean_size": 5.0}}}, {"quantity": "the crystal's ionisation energy through the film's faces, as their mean, in eV", "methods_and_checks": ["Single points, in VASP unless another code is named, on r²SCAN+rVV10 structures that the learned potential PET-MAD searched, at 0 K with static nuclei. One-shot HSE06 is HSE06's energy and levels on r²SCAN+rVV10's orbitals, without self-consistency. The crystals' ionisation energies in HSE06, one-shot or self-consistent, against 9 from photoemission on oxides and GaN: 7% off on average (our mark is 10%), and 3 are too large in size; the changes between them are 71% off (mark 50%), and 24 of 27 go the right way. This missed our marks. A search with twice the effort, from another seed, found a lower form, by over 0.02 J/m², in 0 of 40 bare films that keep their phase. The largest gain was 0.00 J/m², or 0% of their mean surface energy. The records give the forms so found, but a film with no such start may have missed as much. One-shot gaps are wider than self-consistent ones by 10% in TiO2, 32% in CeO2, and within 5% of them in our other compounds that had both."], "members": [{"member": "1×1", "note": "A film that we count as having left this phase is 0.03 J/m² lower in r²SCAN+rVV10.", "r²SCAN+rVV10": 7.64, "one-shot HSE06": 8.34}, {"member": "1×2", "note": "A film that we count as having left this phase is 0.02 J/m² lower in r²SCAN+rVV10.", "r²SCAN+rVV10": 7.58, "one-shot HSE06": 8.28}, {"member": "2×1", "note": "It isn't the lowest form, as in the face's smallest cell a film that we count as having left this phase lies 0.03 J/m² lower in r²SCAN+rVV10.", "r²SCAN+rVV10": 7.64, "one-shot HSE06": 8.34}], "agreement": {"margin": 0.05, "one-shot HSE06 against r²SCAN+rVV10": {"on_each_member's_sign": {"agree": 3, "disagree": 0}, "on_each_pair's_order": {"agree": 2, "disagree": 0, "too_close_to_tell": 1}, "mean_difference": 0.7, "mean_absolute_difference_as_percent_of_the_mean_size": 9.2, "mean_absolute_difference_in_changes_between_members_as_percent_of_their_mean_size": null}}}, {"quantity": "the mean surface stress, in N/m", "methods_and_checks": ["Single points, in VASP unless another code is named, on r²SCAN+rVV10 structures that the learned potential PET-MAD searched, at 0 K with static nuclei. One-shot HSE06 is HSE06's energy and levels on r²SCAN+rVV10's orbitals, without self-consistency. It hasn't been checked against measurements. A search with twice the effort, from another seed, found a lower form, by over 0.02 J/m², in 0 of 40 bare films that keep their phase. The largest gain was 0.00 J/m², or 0% of their mean surface energy. The records give the forms so found, but a film with no such start may have missed as much."], "members": [{"member": "1×1", "note": "A film that we count as having left this phase is 0.03 J/m² lower in r²SCAN+rVV10.", "r²SCAN+rVV10": 5.32}, {"member": "1×2", "note": "A film that we count as having left this phase is 0.02 J/m² lower in r²SCAN+rVV10.", "r²SCAN+rVV10": 4.02}, {"member": "2×1", "note": "It isn't the lowest form, as in the face's smallest cell a film that we count as having left this phase lies 0.03 J/m² lower in r²SCAN+rVV10.", "r²SCAN+rVV10": 5.31}]}]}